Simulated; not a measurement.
{"formula": "Ra2YO3Cl", "space_group": "P4/nmm", "property": "refractive index and optical absorption", "method": {"name": "r²SCAN by independent particles, moved to HSE06's gap, without excitons, local fields, phonons or spin–orbit coupling", "program": "dft", "known_error": "In our tests on 54 crystals with direct gaps over 1.2 eV, it missed the refractive index measured below the gap by 3% on average, while Abbe numbers were about a quarter too high, and absorption near the edge was often only half the measured."}, "notes": ["The remaining notes are on the crystal's structure and ground state.", "Nearly all the compounds of Ra from which the hull is built are copies of like elements' compounds, so a missing competing phase is likelier than usual.", "The gap in r²SCAN is typically 20 to 30% too narrow, by our tests."], "structure": {"origin_choice": 2, "cell": {"a": 4.453, "c": 15.28}, "sites": [["Ra", "2c", 0.25, 0.25, 0.0953], ["Ra", "2c", 0.25, 0.25, 0.3532], ["Y", "2c", 0.25, 0.25, 0.7822], ["O", "2c", 0.25, 0.25, 0.9225], ["O", "4f", 0.75, 0.25, 0.2395], ["Cl", "2c", 0.25, 0.25, 0.5773]], "relaxed_in": "r²SCAN", "starting_structure": "a guess, made by putting other elements into another crystal's structure, with its cell estimated from like compounds, by learned potentials and a fit to DFT's volumes"}, "values": {"refractive_index_at_long_wavelengths": 1.89, "electronic_permittivity": 3.58, "refractive_index_at_589_nm": 1.92, "refractive_index_at_589_nm_by_polarisation": {"across c": 1.92, "along c": 1.94}, "birefringence_at_long_wavelengths": 0.022, "birefringence_at_589_nm": 0.023, "abbe_number": 40, "onset_of_direct_absorption_at_1_per_μm_eV": 5.38, "onset_above_band_gap_eV": 0.56, "onset_of_direct_absorption_at_10_per_μm_eV": 6.1, "direct_absorption_at_589_nm_per_μm": 0, "efficiency_of_an_ideal_solar_cell_0.5_μm_thick_by_direct_absorption_percent": 0.0}, "ground_state": {"method": "r²SCAN", "program": "dft", "energy_above_hull_meV_per_atom": 0, "magnetic_order": "none"}, "notes_on_the_results": {"notes": ["Every transition is moved up by 0.84 eV, which makes the least direct gap 4.88 eV, as in HSE06. The band gap in HSE06 is 4.82 eV, and without phonons nothing is absorbed between the two.", "The transition across r²SCAN's least direct gap, at Γ, is weak: its Kane energy 2|p|²/m is 0.12 eV, as a mean over polarisations (0.18 across c and 0.00 along c). Several states lie at each end, and the Kane energy is summed over those at one end. The first transition at that point whose mean Kane energy is 1 eV or more lies 0.53 eV higher.", "Direct absorption that is under 1 per μm, but can still matter in a thick piece, begins at the least direct gap of 4.88 eV.", "The polarisations' onsets lie close together: their spread, from where one reaches 1 per μm to where all do, is 0.04 eV.", "Up to 12 eV, the mean ε₂, smoothed by 0.1 eV, has peaks of 5.2 at 8.2 eV and 5.3 at 9.3 eV.", "The onsets share the error of HSE06's gap. In our tests on crystals other than halides to which it gave 4 to 6 eV, HSE06 missed 14 measured band gaps by 0.4 eV on average, nearly always too narrow, and 28 edges of absorption by as much, either way."]}, "run_times": {"this_property": ["HSE06 single point with band energies (14 atoms, 18 k-points, bands at 4 k-points): 10 s on 16 vCPUs (Intel Xeon).", "r²SCAN single point with independent-particle optics, 2 runs (14 atoms, 50 k-points): 44 s (1 k-point for the optics, 60 empty bands) and 10 min (88 empty bands, k·p interpolation between the k-points) on 4 vCPUs (Intel Xeon).", "Together these used 45 vCPU-minutes."]}}